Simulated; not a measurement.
{"series": "Loss of X from PbX as a radical, in the gas", "what_changes": "the ligand X", "about": "These values are gathered from the members' own records, and the series may have further members that aren't given here. A pair of members is compared in the methods that have both. The methods disagree on it if two put it in opposite orders, each by more than any stated margin, and it's otherwise too close to tell if one is within that margin. Signs are counted likewise. A percentage is null where the mean size is within the margin. Agreement between methods doesn't show that they're right.", "quantities": [{"quantity": "the reaction's enthalpy at 298 K, in kJ/mol", "methods_and_checks": ["Single points, in Gaussian bases, on PBE0-D3(BJ) structures, with shared vibrational and spin–orbit terms. CCSD(T) is in a triple-zeta basis, with MP2's correction to quadruple zeta. A member may never have been made. The check that follows covers only the members that are marked as within it. On 36 measured main-group bond enthalpies (nearly all to H, halogens or alkyls, and none of them to Ga or In), ωB97M-V is off by a mean of 10 kJ/mol (3.1%), and passes the marks that were set beforehand."], "members": [{"member": "PbH (X = H)", "note": "It's within the check. PbH has a degenerate ground state, whose spin–orbit lowering (about 39 kJ/mol to first order) is treated only roughly, and may be missed in part or wholly. Every method shares that error. Pb has a degenerate ground state, whose spin–orbit lowering (about 110 kJ/mol to first order) is treated only roughly, and may be missed in part or wholly. Every method shares that error.", "ωB97M-V": 181.1, "PBE0-D3(BJ)": 173.6, "r²SCAN-D4": 178.6, "ωB97M(2)": 177.2, "CCSD(T)": 178.6}, {"member": "PbMe (X = Me)", "note": "It's within the check. PbMe has a degenerate ground state, whose spin–orbit lowering (about 39 kJ/mol to first order) is treated only roughly, and may be missed in part or wholly. Every method shares that error. Pb has a degenerate ground state, whose spin–orbit lowering (about 110 kJ/mol to first order) is treated only roughly, and may be missed in part or wholly. Every method shares that error.", "ωB97M-V": 145.1, "PBE0-D3(BJ)": 142.3, "r²SCAN-D4": 129.8, "ωB97M(2)": 145.5, "CCSD(T)": 140.9}, {"member": "PbEt (X = Et)", "note": "It's within the check. Pb has a degenerate ground state, whose spin–orbit lowering (about 110 kJ/mol to first order) is treated only roughly, and may be missed in part or wholly. Every method shares that error.", "ωB97M-V": 121.9, "PBE0-D3(BJ)": 118.9, "r²SCAN-D4": 106.2, "ωB97M(2)": 125.6, "CCSD(T)": 123.5}, {"member": "PbF (X = F)", "note": "It's within the check. PbF has a degenerate ground state, whose spin–orbit lowering (about 39 kJ/mol to first order) is treated only roughly, and may be missed in part or wholly. Every method shares that error. Pb has a degenerate ground state, whose spin–orbit lowering (about 110 kJ/mol to first order) is treated only roughly, and may be missed in part or wholly. Every method shares that error.", "ωB97M-V": 390.7, "PBE0-D3(BJ)": 381.9, "r²SCAN-D4": 396.6, "ωB97M(2)": 389.5, "CCSD(T)": 383.7}, {"member": "PbCl (X = Cl)", "note": "It's within the check. PbCl has a degenerate ground state, whose spin–orbit lowering (about 40 kJ/mol to first order) is treated only roughly, and may be missed in part or wholly. Every method shares that error. Pb has a degenerate ground state, whose spin–orbit lowering (about 110 kJ/mol to first order) is treated only roughly, and may be missed in part or wholly. Every method shares that error.", "ωB97M-V": 309.6, "PBE0-D3(BJ)": 310.9, "r²SCAN-D4": 316.1, "ωB97M(2)": 304.8, "CCSD(T)": 298.9}, {"member": "PbBr (X = Br)", "note": "It's within the check. PbBr has a degenerate ground state, whose spin–orbit lowering (about 41 kJ/mol to first order) is treated only roughly, and may be missed in part or wholly. Every method shares that error. Pb has a degenerate ground state, whose spin–orbit lowering (about 110 kJ/mol to first order) is treated only roughly, and may be missed in part or wholly. Every method shares that error.", "ωB97M-V": 253.4, "PBE0-D3(BJ)": 266.1, "r²SCAN-D4": 271.2, "ωB97M(2)": 260.3, "CCSD(T)": 256.6}, {"member": "Pb(NMe2) (X = NMe2, dimethylamido)", "note": "Pb has a degenerate ground state, whose spin–orbit lowering (about 110 kJ/mol to first order) is treated only roughly, and may be missed in part or wholly. Every method shares that error.", "ωB97M-V": 134.9, "PBE0-D3(BJ)": 135.1, "r²SCAN-D4": 132.4, "ωB97M(2)": 148.1, "CCSD(T)": 146.2}, {"member": "Pb(OH) (X = OH, hydroxo)", "note": "Pb has a degenerate ground state, whose spin–orbit lowering (about 110 kJ/mol to first order) is treated only roughly, and may be missed in part or wholly. Every method shares that error.", "ωB97M-V": 266.7, "PBE0-D3(BJ)": 261.0, "r²SCAN-D4": 268.4, "ωB97M(2)": 273.0, "CCSD(T)": 266.6}], "agreement": {"margin": 4.0, "all methods": {"on_each_member's_sign": {"agree": 8, "disagree": 0}, "on_each_pair's_order": {"agree": 26, "disagree": 2}}, "PBE0-D3(BJ) against ωB97M-V": {"on_each_member's_sign": {"agree": 8, "disagree": 0}, "on_each_pair's_order": {"agree": 27, "disagree": 1}, "mean_difference": -1.7, "mean_absolute_difference_as_percent_of_the_mean_size": 2.3, "mean_absolute_difference_in_changes_between_members_as_percent_of_their_mean_size": 6.7}, "r²SCAN-D4 against ωB97M-V": {"on_each_member's_sign": {"agree": 8, "disagree": 0}, "on_each_pair's_order": {"agree": 26, "disagree": 0, "too_close_to_tell": 2}, "mean_difference": -0.512, "mean_absolute_difference_as_percent_of_the_mean_size": 3.8, "mean_absolute_difference_in_changes_between_members_as_percent_of_their_mean_size": 11.7}, "ωB97M(2) against ωB97M-V": {"on_each_member's_sign": {"agree": 8, "disagree": 0}, "on_each_pair's_order": {"agree": 27, "disagree": 0, "too_close_to_tell": 1}, "mean_difference": 2.57, "mean_absolute_difference_as_percent_of_the_mean_size": 2.2, "mean_absolute_difference_in_changes_between_members_as_percent_of_their_mean_size": 6.4}, "CCSD(T) against ωB97M-V": {"on_each_member's_sign": {"agree": 8, "disagree": 0}, "on_each_pair's_order": {"agree": 27, "disagree": 1}, "mean_difference": -1.05, "mean_absolute_difference_as_percent_of_the_mean_size": 2.3, "mean_absolute_difference_in_changes_between_members_as_percent_of_their_mean_size": 7.0}}}, {"quantity": "the length of the bond that breaks, in Å", "methods_and_checks": ["Relaxed in PBE0-D3(BJ), in the DFT code. On 33 measured gas-phase bond lengths, PBE0-D3(BJ) is off by a mean of 0.009 Å (0.5%), and passes the marks that were set beforehand."], "members": [{"member": "PbH (X = H)", "PBE0-D3(BJ)": 1.845}, {"member": "PbMe (X = Me)", "PBE0-D3(BJ)": 2.281}, {"member": "PbEt (X = Et)", "PBE0-D3(BJ)": 2.29}, {"member": "PbF (X = F)", "PBE0-D3(BJ)": 2.052}, {"member": "PbCl (X = Cl)", "PBE0-D3(BJ)": 2.46}, {"member": "PbBr (X = Br)", "PBE0-D3(BJ)": 2.6}, {"member": "Pb(NMe2) (X = NMe2, dimethylamido)", "PBE0-D3(BJ)": 2.125}, {"member": "Pb(OH) (X = OH, hydroxo)", "PBE0-D3(BJ)": 2.089}]}]}